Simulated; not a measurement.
{"formula": "La3Ni4Sn4", "space_group": "Immm", "property": "orbital make-up of the electronic states", "method": {"name": "r²SCAN, with Löwdin's projections of the states", "program": "our DFT code", "known_error": "In our tests on 61 crystals, our DFT code and VASP agreed within 0.05 eV on a centre and 1 point on a share nine times in ten, but another choice of orbitals often changes a share by 10 to 60% of itself, and typically moves a centre by 0.1 eV, or by 0.3 for an early metal's d and 0.7 for a metal's p."}, "notes": ["Our DFT code projects the states on free atoms' orbitals, made orthogonal by Löwdin's method, and our own script averages over energy, so counts and shares are approximate.", "A shell's centre is the mean energy of the middle 80% of its filled states, over all its element's atoms, and its marks are the means around their 10% and 90% points. Its count includes its share of the bonds, so a formally empty shell has one too.", "Energies are from the Fermi level, and states are counted down to −12 eV, or −17 for La 5d, Sn 5s and Sn 5p. A shell may have gaps between its marks, so its centre is a mean and needn't be a level. Weight in a distant band can pull a mark far out, and the centre too.", "Densities of states are of both spins, and are converged to about 5%, except beside narrow peaks and in dips. Those at the Fermi level are averaged over about 0.1 eV, so beside a steep edge they take in its tail.", "The rest of the states lies in shells that aren't named, such as most elements' outer s, or in no orbital, as between the atoms. Most metals' empty p shells aren't projected on, so their neighbours' counts and shares take in part of that weight.", "The d shell of La is wide enough to take in part of the neighbours' states, so its weight in the filled states and at the Fermi level can be too high.", "The f shell of La is empty in the free atom, so its count is mixed in from other states, and its weight in the filled states and at the Fermi level depends much on the projection.", "These states are calculated without spin–orbit coupling, which would split Sn 5p."], "structure": {"cell": {"a": 4.398, "b": 4.488, "c": 25.37}, "sites": [["La", "2a", 0, 0, 0], ["La", "4j", 0.5, 0, 0.3455], ["Ni", "4i", 0, 0, 0.2497], ["Ni", "4j", 0.5, 0, 0.1001], ["Sn", "4i", 0, 0, 0.4435], ["Sn", "4j", 0.5, 0, 0.2]], "relaxed_in": "r²SCAN", "starting_structure": "a calculated one from the Alexandria database"}, "values": {"filled_shells": {"La 5d": {"electrons_per_atom": 2.1, "centre_eV": -2.11, "lower_mark_eV": -6.5, "upper_mark_eV": -0.2}, "La 4f": {"electrons_per_atom": 0.2, "centre_eV": -1.38, "lower_mark_eV": -3.9, "upper_mark_eV": -0.2}, "Ni 3d": {"electrons_per_atom": 8.9, "centre_eV": -1.52, "lower_mark_eV": -2.6, "upper_mark_eV": -0.7}, "Sn 5s": {"electrons_per_atom": 1.4, "centre_eV": -7.59, "lower_mark_eV": -8.7, "upper_mark_eV": -4.3}, "Sn 5p": {"electrons_per_atom": 3.0, "centre_eV": -2.42, "lower_mark_eV": -4.5, "upper_mark_eV": -0.4}}, "states_at_the_fermi_level_per_eV_per_atom": 0.74, "mean_states_per_eV_per_atom_in_ranges_from_the_fermi_level": {"−1.5 to 0 eV": 1.63, "−0.3 to 0 eV": 0.96, "0 to 0.3 eV": 0.65, "0 to 1.5 eV": 0.51}, "shares_at_the_fermi_level_percent": {"Ni 3d": 35, "La 5d": 29, "Sn 5p": 25, "La 4f": 3, "Sn 5s": 1, "the rest": 6}, "states_at_the_fermi_level_per_eV_per_atom_of_its_element": {"La 5d": 0.79, "La 4f": 0.076, "Ni 3d": 0.72, "Sn 5s": 0.02, "Sn 5p": 0.52}}, "ground_state": {"method": "r²SCAN", "program": "our DFT code", "energy_above_hull_meV_per_atom": 34, "magnetic_order": "none"}, "notes_on_the_results": {"notes": ["Within 1.5 eV of the Fermi level the density of states, per eV and atom and averaged over about 0.1 eV, is highest (4.00) at −1.35 eV. It stays above half of that from −1.78 to −1.12 eV, which reaches beyond those 1.5 eV. Within 1.5 eV of the Fermi level it is lowest (0.32) at the upper end of that range."]}, "run_times": {"this_property": ["Our DFT code, r²SCAN single point with density of states (11 atoms, 8×8×8 k-mesh, 15×15×15 k-mesh for the density of states): 80 s on 16 vCPUs (AMD EPYC)."]}}